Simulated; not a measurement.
{"formula": "Ti3Si", "space_group": "P6_3/mmc", "property": "electric field gradients and quadrupole couplings", "method": {"name": "r²SCAN", "program": "dft", "known_error": "In our tests on 74 crystals, 83 quadrupole couplings of various elements lay typically 10% from the measured ones, and within 25% four times in five, though small ones can be far off."}, "notes": ["The gradients are for atoms at rest. Vzz is the tensor's principal value of largest size. A coupling is the size of eQVzz/h, for the isotope's tabulated quadrupole moment Q (Stone, IAEA, INDC(NDS)-0833, 2021)."], "caution": "Some of these results are doubtful; see the notes after them.", "values": {"sites": {"Ti": {"Vzz_1e21_V_per_m2": -4.03, "asymmetry": 0.41, "Vzz_axis": "at right angles to c", "isotope": "49Ti", "quadrupole_coupling_size_MHz": 24.1, "highest_NQR_line_MHz": 5.08}, "Si": {"Vzz_1e21_V_per_m2": -1.59, "asymmetry": 0.0}}}, "structure": {"cell": {"a": 5.629, "c": 4.503}, "sites": [["Ti", "6h", 0.828, 0.656, 0.25], ["Si", "2c", "1/3", "2/3", 0.25]], "relaxed_in": "r²SCAN", "starting_structure": "a calculated one from the Materials Project"}, "ground_state": {"method": "r²SCAN", "program": "dft", "energy_above_hull_meV_per_atom": 59, "magnetic_order": "none"}, "notes_on_the_results": {"notes": ["At Si, a coarser mesh of k-points may change the gradient by up to a quarter, or by 0.04 × 10²¹ V/m² where it is small.", "The remaining notes are on the crystal's structure and ground state.", "Another structure of this formula, one from the Materials Project in space group P4_2/n, lies 51 meV per atom below the crystal."]}, "run_times": {"this_property": ["r²SCAN single point with electric field gradients (8 atoms, 4,050 k-points): 9 s on 16 vCPUs (AMD EPYC).", "r²SCAN single point with electric field gradients (8 atoms, 2,016 k-points): 14 s on 4 vCPUs (AMD EPYC).", "Together these used 3.3 vCPU-minutes."]}}